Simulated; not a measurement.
{"stack_from_the_bottom_up": "Al3Sc(111) | about 7.5 S atoms per nm² | Al3Sc(111)", "subject": "The electrical resistance and the adhesion of a join that holds foreign atoms, such as an etch, a precursor or the air leaves, as at the floor of a via in a chip's wiring.", "series": ["Conductors on both sides of about 7.5 S atoms per nm² (what changes is the conductor)", "About 7.5 foreign atoms per nm² between two crystals of Al3Sc(111) (what changes is their element)"], "method": {"structure": "Plane-wave PAW r²SCAN in our DFT code, at 0 K, with a smooth cutoff centred on 450 eV and no spin–orbit coupling. The slab has 127 atoms and 87 Å², with vacuum beyond it and a dipole correction. Its crystals share one plane lattice, at which each bulk was relaxed along the normal. Each lead's outer planes keep that bulk's spacing, and the upper ones move as one block. The rest was relaxed with 12 k-points in the plane and 0.2 eV of Gaussian smearing, without spin.", "search": "The learned potentials PET-MAD-XS and PET-MAD proposed forms, in 990 relaxations and short anneals. Those varied each crystal's translation and twin, the foreign atoms' places, those of a compound's unlike atoms, and the number of each lead's atoms at its face (by whole formula units), which come from or go to its bulk. 3 of 4 independent searches ended within 0.01 J/m² of PET-MAD's lowest. r²SCAN relaxed 15 forms, and the lowest that kept both leads' crystals whole is given. The faces, their orientation and the repeat were chosen, and the foreign atoms were kept at the join and from forming a gas's molecules, so their loss wasn't tried.", "resistance": "Landauer transmission at zero bias between two semi-infinite perfect crystals, from plane-wave PAW DFT in our DFT code, in r²SCAN, PBEsol and LAK (the meta-GGA of Lebeda, Aschebrock and Kümmel), all on one structure. The junction's potential comes from a slab of 223 atoms, with about 15 Å or more of each crystal, k-points that span 38 Å or more, a Gaussian smearing of 0.1 eV and no search for lower electronic states. Each crystal's potential comes from a bulk run of its own. The plane waves fade out smoothly around 330 eV in r²SCAN, 300 eV in PBEsol and 570 eV in LAK. The conductance per area, G, is averaged over the electrons' energies at 300 K, with the atoms at rest, and is summed over 74 inequivalent k-points in r²SCAN, on a fixed mesh of 12×12. With G₁ and G₂ the perfect crystals' ballistic conductances, the specific resistance is 1/G − (1/G₁ + 1/G₂)/2, a formula that takes the arriving electrons' directions to be randomised. 1 fΩ m² is 10⁻¹⁵ Ω m².", "adhesion": "The work of separation is the least that was found for a cut at the join, with the foreign atoms free to take any place on either face, so a fast crack may need more. The leads' atoms only relax after each such move, though that can rebuild a face. None comes from or goes to the bulk on parting, so the faces keep any vacancies of the join. The potentials relaxed 1,303 partings, and r²SCAN their best 6. Those came from two independent searches, whose works agreed within 0.01 J/m². They tried other places for the foreign atoms only in cuts that ran among them or within about a plane of the nearest, though then from any depth, and only relaxed the other cuts. Each half keeps the stack's plane lattice, and was shaken and relaxed by r²SCAN, with no other search for reconstructions. The energies are single points with 22 k-points and 0.15 eV of smearing, extrapolated to none, each with a search for lower electronic states, which tries other magnetic orders in r²SCAN only. PBEsol and RPBE use r²SCAN's structures, scaled evenly to their own mean volume of the two leads."}, "checks_and_errors": {"resistance": "This method missed its lab check. On sharp joins of 27 pairs of elemental metals, the main method differed from the resistances measured in cold, mostly sputtered multilayers by a factor of 1.8 on average, with 16 too high, and several off by over threefold. A magnet counted by a quarter of the sum of its two spins' resistances. Without the 4 pairs that mix most in those samples the mean factor was 1.6. Where two pairs' measurements differ by over 75%, it ordered them rightly 83% of the time. Through a layer of h-BN it was many orders of magnitude under the one measurement, whose transferred sheet may not have been in clean contact. We found no usable measurement for a conducting liner, a residue or a compound's join. As a second code, SIESTA with TBtrans repeated 88 of our smaller junctions in PBEsol, on the same structures and by the same formula. Of those, 53 had a liner or residue, and 81 were drawn at random. It gave no result on 2 more. It hadn't finished 2 more. Our DFT code's whole resistance differed from SIESTA's by a median 1.9%, and by at most 17%.", "adhesion": "Works of adhesion missed our lab check, on 12 similar pairs, nearly all with Cu. Clean cells at 0 K differed from the measurements, most of which were made hot, by 99% of their size on average (10 too high).", "our_tests_of_these_stacks": "In 12 stacks, longer leads with refined k-points moved the resistance by under 4%, but by 9% through graphene. In eight, denser k-points moved the work by under 1%. The structure is far less sure. Nearly tied forms have differed twofold in resistance. In ten such joins a repeat of 1.6 to 2 times the area, with nearly the same amount, changed the resistance by a median 11% and by up to 33%. It changed the work by a median 11% and by up to 43%, except that the weakest join's doubled. Those changes include any misses of the searches. In 12 drawn at random, a search of twice the effort from another seed ended over 0.01 J/m² lower twice and higher twice, by up to 0.09 J/m² (about 4% of a typical work). ", "limits": "A join with foreign atoms is in the lowest form that was found with the conductors' faces free to rearrange, and not as a process would leave it. Leads of one conductor are aligned or twinned, so their clean join has no ordinary grain boundary and little or no resistance, whereas two conductors' has its own. The repeat is too small for wide islands. Semilocal functionals can make an oxide or a halide conduct too well."}, "layers_in_r²SCAN": {"lower Al3Sc": {"crystal": "L12", "surface_cells": 3, "principal_strains_in_the_plane_percent": [0.0, 0.0], "strain_along_the_normal_percent": 0.0}, "S": {"atoms": {"S": 7}, "atoms_per_nm2": 8.1, "range_of_their_heights_A": 0.69}, "upper Al3Sc": {"crystal": "L12", "surface_cells": 3, "principal_strains_in_the_plane_percent": [0.0, 0.0], "strain_along_the_normal_percent": 0.0, "least_angle_between_its_closest_rows_and_those_of_the_crystal_below_deg": 0, "orientation": "the lower lead's"}, "the_conductor's_atoms_at_the_join_beyond_two_perfect_faces": 0}, "resistance": {"by_method": {"r²SCAN": {"specific_resistance_fOhm_m2": 2.3, "conductance_per_fOhm_m2": 0.241, "perfect_crystal's_ballistic_conductance_per_fOhm_m2": 0.54, "percent_of_channels_reflected": 55.3, "change_in_the_resistance_on_every_other_k_point_percent": 1.7}, "PBEsol": {"specific_resistance_fOhm_m2": 2.13, "conductance_per_fOhm_m2": 0.2512, "perfect_crystal's_ballistic_conductance_per_fOhm_m2": 0.541, "percent_of_channels_reflected": 53.6, "change_in_the_resistance_on_every_other_k_point_percent": 0.6}, "LAK": {"specific_resistance_fOhm_m2": 2.43, "conductance_per_fOhm_m2": 0.2333, "perfect_crystal's_ballistic_conductance_per_fOhm_m2": 0.54, "percent_of_channels_reflected": 56.8, "change_in_the_resistance_on_every_other_k_point_percent": 0.6}}, "range_across_methods_as_percent_of_their_mean": 13.1, "what_it_adds_to_a_via_of_10_by_10_nm_in_r²SCAN_ohm": 23.0}, "adhesion": {"the weakest cut": {"work_of_separation_J_m2": {"r²SCAN": 0.43, "PBEsol": 0.66, "RPBE": 0.09}, "S_atoms_on_each_half": {"lower": 4, "upper": 3}, "outer_layers_of_each_relaxed_half_ending_at_its_face": {"lower": "9 Al + 3 Sc / 9 Al + 3 Sc / 4 S", "upper": "9 Al + 3 Sc / 9 Al + 3 Sc / 3 S"}, "work_functions_of_the_parted_faces_in_r²SCAN_eV": {"lower half": 5.04, "upper half": 4.82}}}, "other_low_forms": [{"upper_lead's_orientation": "turned by 180° about the normal from the given form's", "r²SCAN_energy_over_the_given_form_J_m2": 0.027, "the_conductor's_atoms_at_the_join_beyond_two_perfect_faces": -4, "r²SCAN_specific_resistance_fOhm_m2": 4.8}, {"r²SCAN_energy_over_the_given_form_J_m2": 0.06, "r²SCAN_specific_resistance_fOhm_m2": 2.1}], "with_copper_for_comparison": {"Cu(111) | about 7.5 S atoms per nm² | Cu(111)": {"specific_resistance_fOhm_m2": {"r²SCAN": 0.894, "PBEsol": 0.839, "LAK": 0.945}, "work_of_separation_J_m2": {"r²SCAN": 1.08, "PBEsol": 1.36, "RPBE": 0.44}, "notes": ["On parting, 6 Cu of the leads moved by over 1 Å (up to 2.5), and the work includes whatever that rebuilding gains."]}}, "bonds_and_charges_in_r²SCAN": {"S": {"its_atoms": {"S": {"atoms": 7, "mean_bader_charge_e": -1.63}}, "their_neighbours": {"S-Al": {"shortest_A": 2.33, "within_2.71_A": {"for_each_atom": 2.7, "mean_A": 2.43}}, "S-S": {"shortest_A": 3.32}, "S-Sc": {"shortest_A": 2.54, "within_3.0_A": {"for_each_atom": 1.7, "mean_A": 2.63}}}, "the_leads'_atoms_that_it_touches_beyond_that_range": {"Al": {"atoms": 17, "mean_bader_charge_e": 0.16}, "Sc": {"atoms": 6, "mean_bader_charge_e": 1.39}}}, "the leads' deeper relaxed planes": {"lower Al3Sc": {"Al": {"atoms": 18, "mean_bader_charge_e": -0.41}, "Sc": {"atoms": 6, "mean_bader_charge_e": 1.28}}, "upper Al3Sc": {"Sc": {"atoms": 6, "mean_bader_charge_e": 1.28}, "Al": {"atoms": 18, "mean_bader_charge_e": -0.41}}}, "net_bader_charge_e_per_nm2": {"S": -13.2}}, "notes": ["From the bottom up, the repeat's layers of atoms around the S are 9 Al + 3 Sc / 9 Al + 3 Sc / 7 S (over 0.7 Å) / 9 Al + 3 Sc / 9 Al + 3 Sc, with 2.4, 2.0, 2.1 and 2.4 Å between their mean heights. One plane there is crossed by no bond of under 3.32 Å between the leads' atoms.", "A small or negative work, as in RPBE, is unsure, since these methods have no long-range dispersion and only r²SCAN relaxed the gap."], "structure": {"about": "The relaxed slab. Its first 24 atoms and its next 24 are perfect crystal, which the lower and the upper lead continue.", "cell_A": [[10.0101, 0.0, 0.0], [-5.005, 8.669, 0.0], [0.0, 0.0, 38.0]], "atoms_A": [["Al", -1.668, 5.779, 8.859], ["Al", 3.337, 2.89, 8.859], ["Al", 8.342, 0.0, 8.859], ["Al", 0.834, 1.445, 8.859], ["Al", 0.834, 7.224, 8.859], ["Al", 5.839, 4.334, 8.859], ["Al", 0.834, 4.334, 8.859], ["Al", 5.839, 1.445, 8.859], ["Al", -4.171, 7.224, 8.859], ["Sc", -1.668, 2.89, 8.859], ["Sc", 3.337, 0.0, 8.859], ["Sc", 3.337, 5.779, 8.859], ["Al", 1.668, 0.0, 6.5], ["Al", 1.668, 5.779, 6.5], ["Al", 6.673, 2.89, 6.5], ["Al", -0.834, 4.334, 6.5], ["Al", 4.171, 1.445, 6.5], ["Al", 4.171, 7.224, 6.5], ["Al", -0.834, 7.224, 6.5], ["Al", 4.171, 4.334, 6.5], ["Al", -0.834, 1.445, 6.5], ["Sc", -3.337, 5.779, 6.5], ["Sc", 1.668, 2.89, 6.5], ["Sc", 6.673, 0.0, 6.5], ["Sc", 2.124, 2.456, 27.184], ["Sc", 2.124, 8.235, 27.184], ["Sc", -2.882, 5.345, 27.184], ["Al", 4.626, 3.901, 27.184], ["Al", -0.379, 1.011, 27.184], ["Al", -0.379, 6.79, 27.184], ["Al", 4.626, 1.011, 27.184], ["Al", 4.626, 6.79, 27.184], ["Al", -0.379, 3.901, 27.184], ["Al", 2.124, 5.345, 27.184], ["Al", 7.129, 2.456, 27.184], ["Al", -2.882, 8.235, 27.184], ["Sc", -1.213, 8.235, 29.544], ["Sc", 3.792, 5.345, 29.544], ["Sc", -1.213, 2.456, 29.544], ["Al", 6.294, 1.011, 29.544], ["Al", -3.716, 6.79, 29.544], ["Al", 1.289, 3.901, 29.544], ["Al", 1.289, 6.79, 29.544], ["Al", 6.294, 3.901, 29.544], ["Al", 1.289, 1.011, 29.544], ["Al", 3.792, 2.456, 29.544], ["Al", 3.792, 8.235, 29.544], ["Al", -1.213, 5.345, 29.544], ["Al", -1.638, 5.855, 15.924], ["Al", 3.407, 2.871, 15.991], ["Al", 8.37, 0.01, 16.041], ["Al", 0.834, 1.378, 15.925], ["Al", 0.74, 7.14, 15.988], ["Al", 5.793, 4.291, 15.863], ["Al", 0.801, 4.361, 15.941], ["Al", 5.741, 1.468, 15.99], ["Al", -4.077, 7.265, 15.889], ["Sc", 8.323, 2.877, 16.135], ["Sc", 3.331, 0.039, 15.865], ["Sc", 3.319, 5.749, 16.018], ["Al", 1.678, 0.014, 13.521], ["Al", 1.686, 5.768, 13.588], ["Al", 6.704, 2.875, 13.662], ["Al", -0.841, 4.318, 13.667], ["Al", 4.183, 1.435, 13.541], ["Al", 4.177, 7.234, 13.646], ["Al", -0.846, 7.235, 13.531], ["Al", 4.152, 4.352, 13.591], ["Al", -0.834, 1.462, 13.655], ["Sc", -3.338, 5.785, 13.549], ["Sc", 1.695, 2.88, 13.619], ["Sc", 1.662, 8.646, 13.662], ["Al", -0.005, 2.881, 11.243], ["Al", 5.005, -0.002, 11.222], ["Al", 4.994, 5.784, 11.221], ["Al", -2.498, 7.234, 11.206], ["Al", 2.505, 4.332, 11.232], ["Al", 7.506, 1.436, 11.242], ["Al", 2.511, 1.439, 11.218], ["Al", 2.496, 7.215, 11.245], ["Al", -2.491, 4.32, 11.229], ["Sc", 9.993, -0.001, 11.251], ["Sc", -0.002, 5.761, 11.239], ["Sc", 5.023, 2.9, 11.248], ["Sc", 2.092, 2.474, 19.85], ["Sc", 2.148, 8.277, 20.025], ["Sc", -2.877, 5.314, 20.17], ["Al", 4.725, 3.867, 20.062], ["Al", -0.326, 0.946, 20.209], ["Al", -0.475, 6.759, 20.15], ["Al", 4.656, 1.057, 20.171], ["Al", 4.713, 6.861, 20.061], ["Al", -0.399, 3.963, 20.068], ["Al", 2.105, 5.34, 19.996], ["Al", 7.063, 2.485, 20.04], ["Al", -2.929, 8.173, 20.109], ["Sc", -1.21, 8.233, 22.488], ["Sc", 3.797, 5.368, 22.389], ["Sc", -1.237, 2.477, 22.416], ["Al", 6.312, 1.004, 22.445], ["Al", -3.709, 6.787, 22.511], ["Al", 1.285, 3.891, 22.368], ["Al", 1.288, 6.791, 22.394], ["Al", 6.284, 3.915, 22.5], ["Al", 1.306, 1.036, 22.412], ["Al", 3.75, 2.473, 22.366], ["Al", 3.788, 8.252, 22.462], ["Al", -1.219, 5.339, 22.509], ["Sc", 0.473, 5.349, 24.787], ["Sc", 5.442, 2.447, 24.792], ["Sc", -4.545, 8.244, 24.822], ["Al", 2.965, 6.797, 24.801], ["Al", -2.054, 3.908, 24.822], ["Al", 2.945, 1.027, 24.812], ["Al", 2.955, 3.904, 24.796], ["Al", 7.963, 1.012, 24.806], ["Al", -2.049, 6.779, 24.834], ["Al", 0.466, 8.233, 24.818], ["Al", 5.46, 5.344, 24.822], ["Al", 0.46, 2.463, 24.8], ["S", 3.346, 4.094, 18.146], ["S", 3.189, 0.623, 18.348], ["S", 4.442, 7.309, 17.679], ["S", 1.029, 6.713, 18.368], ["S", 7.249, 4.736, 17.673], ["S", 7.178, 1.268, 17.897], ["S", 0.269, 2.892, 17.867]]}, "run_times": ["r²SCAN relaxation of a bulk crystal, in our DFT code (4 atoms): 8 s on 16 vCPUs (AMD EPYC).", "r²SCAN relaxation of the bulk crystals on their common plane lattice, in our DFT code (4 atoms): 22 s on 16 vCPUs (AMD EPYC).", "search for the stack's forms with the learned potentials PET-MAD-XS and PET-MAD, 4 runs (127 atoms): 1,433 to 2,286 s each on 16 vCPUs (AMD EPYC, Intel Xeon).", "r²SCAN relaxation of the stack, in our DFT code, 15 runs (123 to 135 atoms): 172 to 501 s each on 16 vCPUs (AMD EPYC, Intel Xeon).", "r²SCAN single point of a strained bulk crystal, in our DFT code (4 atoms): 35 s on 16 vCPUs (AMD EPYC).", "r²SCAN single point, in our DFT code, 3 runs (123 to 127 atoms): 317 to 453 s each on 32 vCPUs (AMD EPYC).", "search for the weakest cut with the learned potentials PET-MAD-XS and PET-MAD, 2 runs (127 atoms): 265 to 297 s each on 16 vCPUs (AMD EPYC).", "r²SCAN relaxation of one of the parted halves, in our DFT code, 12 runs (62 to 65 atoms): 40 to 155 s each on 16 vCPUs (AMD EPYC, AMD EPYC 9R45, Intel Xeon).", "r²SCAN single point, in our DFT code, 2 runs (63 to 64 atoms): 462 to 598 s each on 16 vCPUs (AMD EPYC).", "PBEsol relaxation of a bulk crystal, in our DFT code (4 atoms): 8 s on 16 vCPUs (AMD EPYC).", "PBEsol single point, in our DFT code, 2 runs (63 to 64 atoms): 212 to 355 s each on 16 vCPUs (Intel Xeon).", "RPBE relaxation of a bulk crystal, in our DFT code (4 atoms): 12 s on 16 vCPUs (AMD EPYC).", "RPBE single point, in our DFT code, 2 runs (63 to 64 atoms): 137 to 515 s each on 16 vCPUs (AMD EPYC, Intel Xeon).", "PBEsol single point, in our DFT code (127 atoms): 382 s on 32 vCPUs (AMD EPYC 9755).", "RPBE single point, in our DFT code (127 atoms): 531 s on 32 vCPUs (Intel Xeon).", "r²SCAN transmission in our DFT code, 3 runs (219 to 223 atoms): 878 to 950 s each on 32 vCPUs (AMD EPYC 9755, Intel Xeon).", "PBEsol transmission in our DFT code (223 atoms): 547 s on 32 vCPUs (AMD EPYC).", "LAK transmission in our DFT code (223 atoms): 2,066 s on 32 vCPUs (Intel Xeon)."]}